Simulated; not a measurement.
{"formula": "Ag4Zn", "space_group": "Immm", "property": "electric field gradients and quadrupole couplings", "method": {"name": "r²SCAN", "program": "dft", "known_error": "In our tests on 74 crystals, 83 quadrupole couplings of various elements lay typically 10% from the measured ones, and within 25% four times in five, though small ones can be far off."}, "notes": ["The gradients are for atoms at rest. Vzz is the tensor's principal value of largest size. A coupling is the size of eQVzz/h, for the isotope's tabulated quadrupole moment Q (Stone, IAEA, INDC(NDS)-0833, 2021). A site's number counts its element's sites in the structure's order."], "caution": "Some of these results are doubtful; see the notes after them.", "structure": {"cell": {"a": 2.899, "b": 3.946, "c": 14.548}, "sites": [["Ag", "4i", 0, 0, 0.1986], ["Ag", "4i", 0, 0, 0.4042], ["Zn", "2a", 0, 0, 0]], "relaxed_in": "r²SCAN", "starting_structure": "a calculated one from the Alexandria database"}, "values": {"sites": {"Ag1": {"Vzz_1e21_V_per_m2": 0.56, "asymmetry": 0.41}, "Ag2": {"Vzz_1e21_V_per_m2": 1.53, "asymmetry": 0.54}, "Zn": {"Vzz_1e21_V_per_m2": -0.54, "asymmetry": 0.89, "Vzz_axis": "along b", "isotope": "67Zn", "quadrupole_coupling_size_MHz": 1.59, "highest_NQR_line_MHz": 0.429}}}, "ground_state": {"method": "r²SCAN", "program": "dft", "energy_above_hull_meV_per_atom": 17, "magnetic_order": "none"}, "notes_on_the_results": {"notes": ["At Zn, a coarser mesh of k-points changes the gradient by 11%.", "At Ag1 and Ag2, a coarser mesh of k-points may change the gradient by up to a quarter, or by 0.04 × 10²¹ V/m² where it is small.", "Where the asymmetry is near 1, Vzz's sign and axis say little."]}, "run_times": {"this_property": ["r²SCAN single point with electric field gradients (5 atoms, 4,480 k-points): 15 s on 16 vCPUs (AMD EPYC).", "r²SCAN single point with electric field gradients (5 atoms, 2,688 k-points): 31 s on 4 vCPUs (AMD EPYC).", "Together these used 6.1 vCPU-minutes."]}}